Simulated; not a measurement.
{"formula": "YSc2Fe", "space_group": "P4/mmm", "property": "plasma frequency and Fermi velocity", "method": {"name": "r²SCAN", "program": "The DFT code and BoltzTraP2 26.3.1", "known_error": "In our tests on 28 metals, its plasma frequencies missed the measured ones by 13% in the median and were mostly too high, most of all in the magnets Fe and FeSn, at 1.7 and 2.6 times the measured."}, "notes": ["BoltzTraP2 interpolated the bands from 216 irreducible k-points. The sums over the Fermi surface are at 300 K, without spin–orbit coupling. The plasma frequency is Drude's, unscreened. All electrons are taken to have one mean free path λ, which isn't calculated. Correlations that make electrons heavier are left out.", "These are the figures of the magnetic order that is given, and can change much with that order.", "The remaining notes are on the crystal's structure and ground state.", "r²SCAN puts the magnetic metals Cr, Fe and Co too low in energy beside many of their compounds, so one that has been made can seem unstable, most of all where that element is among its competing phases.", "r²SCAN can give a metal moments that are too large, or that the real one lacks, and can choose the wrong order."], "values": {"plasma_frequency_eV": 3.71, "rms_fermi_velocity_1e5_m_per_s": 3.13, "resistivity_times_mean_free_path_1e-16_ohm_m2": 12.2, "lowest_plasma_frequency_eV": 2.99, "highest_plasma_frequency_eV": 4.02, "resistivity_times_mean_free_path_along_best_axis_1e-16_ohm_m2": 10.1, "resistivity_times_mean_free_path_along_worst_axis_1e-16_ohm_m2": 20.8, "spin_polarisation_of_current_percent": 26}, "structure": {"cell": {"a": 3.281, "c": 8.442}, "sites": [["Y", "1a", 0, 0, 0], ["Sc", "2h", 0.5, 0.5, 0.3205], ["Fe", "1b", 0, 0, 0.5]], "relaxed_in": "r²SCAN", "starting_structure": "a calculated one from the Alexandria database"}, "ground_state": {"method": "r²SCAN", "program": "dft", "energy_above_hull_meV_per_atom": 152, "magnetic_order": "ferromagnetic"}, "notes_on_the_results": {"notes": ["The plasma frequency is 4.02 eV in the ab plane and 2.99 along c, with a root mean square of 3.71.", "The resistivity times λ is 10.1 × 10⁻¹⁶ Ω m² in the ab plane and 20.8 along c, with a harmonic mean of 12.2.", "The mean plasma frequency is 2.94 eV for the majority spin and 2.26 eV for the minority spin, which add in squares. In these sums the two spins have 0.51 and 0.72 states per eV and atom, with root-mean-square velocities of 3.85 and 2.49 × 10⁵ m/s. With one relaxation time, the current's spin polarisation is 26%, in favour of the majority spin."]}, "run_times": {"this_property": ["r²SCAN single point with band energies, 3 runs (4 atoms, 2,250 k-points, spin-polarised): from 17 s (bands at 320 k-points) to 29 s (bands at 216 k-points) on 16 vCPUs (Intel Xeon), summing to 68 s.", "BoltzTraP2, band interpolation and Boltzmann transport, 2 runs (4 atoms, 11 bands): 6 s (92 irreducible k-points) and 6 s (216 irreducible k-points) on 4 vCPUs (Intel Xeon).", "Together these used 19 vCPU-minutes."]}}